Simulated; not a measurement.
{"formula": "YbMn2O5", "space_group": "Pbam", "property": "optical response and colour of a metal", "method": {"name": "r²SCAN+U (U = 1.7 eV on Mn)", "program": "dft", "known_error": "In our tests on 21 metals, its reflectance near 633 nm missed the measured one by 4 percentage points in the median, but by 19 to 28 in copper, TiN and AuAl₂, and in an earlier test by 38 in VN."}, "notes": ["The spectrum is that of independent particles, without local fields or spin–orbit coupling. The free electrons' damping isn't calculated, but taken as 0.1 eV. The transitions between bands are smeared by 0.1 eV, and their lifetimes, which would smooth peaks and dips, are left out.", "These are the figures of the magnetic order that is given, and can change much with that order. The plasma energy and colour can be far off if the moments are false. Correlation, which makes the electrons of a narrow f band heavier, is left out, so the real plasma energies are probably lower. r²SCAN+U misplaces the f levels of Yb, so the transitions from or to them are unreliable.", "The remaining notes are on the crystal's structure and ground state.", "r²SCAN binds trivalent Yb too weakly, by about 0.6 eV for each Yb atom beyond its usual error, and divalent YbCl₂ by 0.4, in our tests against measurement. It also puts Yb's filled 4f levels too high, which narrows the gap of a compound of divalent Yb or closes it.", "The ground state's band edges weren't searched for again with spin–orbit coupling, so its gap with that may be too wide. The ground state's two gaps alone don't show whether spin–orbit coupling has inverted the bands.", "r²SCAN+U can choose the wrong magnetic order, or give one to a crystal that really has none."], "caution": "The crystal's structure or ground state is in some doubt; see the notes after the results.", "values": {"unscreened_plasma_energy_of_free_electrons_eV": null, "reflectance_percent": null, "colour_CIELAB": null}, "structure": {"cell": {"a": 7.184, "b": 8.438, "c": 5.66}, "sites": [["Yb", "4g", 0.1333, 0.3293, 0], ["Mn", "4e", 0, 0, 0.2535], ["Mn", "4h", 0.0879, 0.6515, 0.5], ["O", "4f", 0, 0.5, 0.2686], ["O", "4g", 0.1634, 0.0572, 0], ["O", "4h", 0.1502, 0.0702, 0.5], ["O", "8i", 0.1083, 0.794, 0.2407]], "relaxed_in": "r²SCAN+U (U = 1.7 eV on Mn)", "starting_structure": "a measured one from the Crystallography Open Database"}, "ground_state": {"method": "r²SCAN+U", "program": "dft", "energy_above_hull_meV_per_atom": 0, "magnetic_order": "antiferromagnetic", "kind_of_order_is_decided_in_this_method": false}, "notes_on_the_results": {"notes": ["The spectrum's k-mesh missed this metal's free electrons, so these figures lack their part, are false at low photon energies, and aren't given as values.", "The free electrons' plasma energy is 0.00 eV. The mean ε₁ doesn't rise through zero between 0.1 and 24 eV, so it has no plasmon there.", "The transitions between bands give a mean ε₂ of 0.90 at 0.5 eV, 0.49 at 1 eV, 0.34 at 2 eV, 1.7 at 3 eV and 6.1 at 5 eV. Up to 8 eV, it has local peaks of 0.71 at 1.4 eV, 6.9 at 4.7 eV and 4.7 at 6.6 eV. It is already over 1 at 0.3 eV, the lowest energy that is looked at, so no onset is given. But it falls under 1 higher up. Counting only energies below 5 eV, it stays there longest from 0.75 eV, and that stretch ends at 2.46 eV.", "At 633 nm (1.96 eV) the mean ε is 6.8 + 0.33i, which carries no surface plasmon at this wavelength, so that the quality −ε₁/ε₂ counts as 0, and a flat surface reflects 20%, as a mean over polarisations. By axis it reflects 17% along a, 21% along b and 21% along c, a contrast of 4 points.", "It reflects 23% at 450 nm, 21% at 550 nm and 20% at 650 nm. In daylight that is a lightness L* of 53, with a* = −1 (red is positive and green negative) and b* = −3 (yellow is positive and blue negative), for a chroma of 3.", "An opaque piece absorbs 80% of sunlight (AM1.5G), and a free film 10 nm thick, with its ε averaged over directions, would pass 83% of daylight.", "A sphere of it in water, far smaller than the wavelength, has a cross-section for absorption, in μm² for each μm³, of 1.9 from 400 to 700 nm and 0.86 from 700 to 1350 nm, as means over photon energy. Between 0.5 and 5 eV its most prominent peak is at 2.60 eV, where it is 2.8 and ε is 8.2 + 1.8i for the polarisation that absorbs most. By 5 eV it has risen further, to 39. The sphere's plasmon needs ε₁ near −3.5 and a small ε₂.", "From 800 to 2500 nm the transitions between bands give a mean ε₂ of 0.70. Within that range their ε₂ is 0.90 at 0.5 eV, 0.99 at 0.75 eV, 0.49 at 1 eV, 0.66 at 1.25 eV and 0.65 at 1.5 eV.", "Between 0.3 and 8 eV, ε₁ has opposite signs for two polarisations over no range that is 0.05 eV wide, so it isn't hyperbolic.", "The remaining notes are on the crystal's structure and ground state.", "The magnetic order is undecided, since the lowest states are too close to rank with confidence.", "The ground state's Fermi level lies about 0.2 eV below a gap of about 1.5 eV, with 4 holes between them for every 32 atoms.", "The crystal comes out as a metal with its U, which suits insulators: a U favours moments, and an order of charges or orbitals that would open a gap can be missed."]}, "run_times": {"this_property": ["r²SCAN+U single point with independent-particle optics, with its SCF unconverged (32 atoms, 300 k-points, 174 empty bands, spin-polarised): 13 min on 16 vCPUs (AMD EPYC).", "r²SCAN+U single point with independent-particle optics (32 atoms, 300 k-points, 174 empty bands, k·p interpolation between the k-points, spin-polarised): 2.0 h on 16 vCPUs (AMD EPYC).", "Together these used 36 vCPU-hours."]}}